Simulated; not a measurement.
{"formula": "LiGaCl4", "space_group": "P2_1/c", "property": "Seebeck coefficient against doping and temperature", "of": {"carriers": "electrons"}, "method": {"name": "Boltzmann equation at a constant relaxation time, on HSE06's bands with spin–orbit coupling, as our own script fitted them to its levels and r²SCAN's", "program": "The DFT code and BoltzTraP2 26.3.1", "known_error": "In our only tests with gaps over 1 eV in r²SCAN, on three oxides and TiCoSb, whose gaps reach 2.2 eV, it fell short of all 14 measured coefficients, typically by a third. Our checks add no k-points between the lines that a note describes, so a value can occasionally be off by several times what they show, above all where many bands cross near an edge, as in a supercell."}, "notes": ["Each mass is that of one parabolic band with as many electrons and the same conductivity or Seebeck coefficient.", "The values without an axis are for grains of all orientations side by side. In so low a symmetry the axes are the conductivity's principal ones, which are found anew at each doping and temperature.", "While one sign of carrier conducts, the coefficient depends on how the relaxation time changes with energy, and not on its length. The second set of values has scattering in proportion to the density of states, which in doped crystals missed measurements by more, nearly always falling short, and sometimes had the wrong sign.", "The highest power factor is sought among the dopings of 10¹⁷ to 10²¹ per cm³ that give the coefficient the carriers' own sign, and leave the Fermi level within 0.5 eV of the gap.", "Doping only moves the Fermi level in the static crystal's bands, which is crude at 10²¹ per cm³. Phonon drag and polarons are left out, and whether the crystal can be so doped or so heated isn't calculated.", "The remaining notes are on the crystal's structure and ground state.", "The gap of a halide in r²SCAN is typically 25 to 35% too narrow, by our tests."], "structure": {"cell": {"a": 7.026, "b": 6.546, "c": 12.919, "beta": 92.95}, "sites": [["Li", "4e", 0.1488, 0.019, 0.3683], ["Ga", "4e", 0.2987, 0.1734, 0.6021], ["Cl", "4e", 0.0699, 0.1894, 0.1903], ["Cl", "4e", 0.1871, 0.6358, 0.0674], ["Cl", "4e", 0.3096, 0.1819, 0.9509], ["Cl", "4e", 0.432, 0.6767, 0.8086]], "relaxed_in": "r²SCAN", "starting_structure": "a calculated one from the Materials Project"}, "values": {"net_doping_per_cm3": [1e+18, 1e+19, 1e+20, 1e+21], "seebeck_coefficient_microvolt_per_K": {"300 K": [-432, -240, -85, -20], "600 K": [-525, -329, -149, -40], "900 K": [-581, -384, -196, -60]}, "seebeck_coefficient_with_scattering_by_density_of_states_microvolt_per_K": {"300 K": [-383, -193, -50, 13], "600 K": [-469, -274, -98, 20], "900 K": [-520, -322, -135, 13]}, "seebeck_coefficient_by_axis_microvolt_per_K": {"best conducting": {"300 K": [-434, -241, -87, -27], "600 K": [-529, -333, -155, -56], "900 K": [-590, -393, -207, -82]}, "second": {"300 K": [-432, -239, -83, -11], "600 K": [-521, -324, -143, -18], "900 K": [-572, -374, -188, null]}, "third": {"300 K": [-431, -239, -84, null], "600 K": [-523, -326, -146, null], "900 K": [-574, -377, -185, null]}}, "conductivity_over_relaxation_time_1e18_per_ohm_m_s": {"300 K": [0.044, 0.43, 4.0, 23], "600 K": [0.04, 0.4, 3.7, 22], "900 K": [0.035, 0.35, 3.3, 19]}, "conductivity_over_relaxation_time_by_axis_1e18_per_ohm_m_s": {"best conducting": {"300 K": [0.057, 0.56, 5.2, 36], "600 K": [0.053, 0.52, 5.0, 35], "900 K": [0.048, 0.48, 4.5, 32]}, "second": {"300 K": [0.038, 0.37, 3.4, 17], "600 K": [0.034, 0.34, 3.1, 15], "900 K": [0.029, 0.29, 2.7, 13]}, "third": {"300 K": [0.037, 0.36, 3.3, null], "600 K": [0.033, 0.33, 3.0, null], "900 K": [0.029, 0.29, 2.6, null]}}, "fermi_level_above_the_conduction_band_bottom_eV": {"300 K": [-0.06, 0.0, 0.11, 0.43], "600 K": [-0.19, -0.06, 0.09, 0.41], "900 K": [-0.34, -0.15, 0.05, 0.38]}, "conductivity_mass_in_electron_masses": {"300 K": [0.64, 0.65, 0.71, 1.2], "600 K": [0.71, 0.71, 0.76, 1.3], "900 K": [0.8, 0.8, 0.86, 1.4]}, "seebeck_mass_in_electron_masses": {"300 K": [0.62, 0.62, 0.64, 0.67], "600 K": [0.64, 0.64, 0.65, 0.67], "900 K": [0.66, 0.66, 0.67, 0.68]}, "highest_power_factor_over_relaxation_time_1e10_W_per_m_K2_s": {"300 K": 3.2, "600 K": 8.2, "900 K": 13}, "doping_at_that_power_factor_per_cm3": {"300 K": 4e+19, "600 K": 1e+20, "900 K": 2e+20}, "seebeck_coefficient_at_that_power_factor_microvolt_per_K": {"300 K": -133, "600 K": -144, "900 K": -155}, "gap_of_these_bands_eV": 6.03}, "ground_state": {"method": "r²SCAN", "program": "dft", "energy_above_hull_meV_per_atom": 0, "magnetic_order": "none"}, "notes_on_the_results": {"notes": ["The bands are r²SCAN's, corrected by a fit to HSE06's own levels at 35 k-points. Near the edges the fit misses a point that is left out of it by about 3 meV, on average.", "The bands have a gap of 6.03 eV, against a gap of 5.17 eV in r²SCAN with spin–orbit coupling.", "The sums count the calculated bands' states within 1.2 eV of the band edges, with BoltzTraP2's limit on the Fermi function's argument (fd._FD_XMAX) set to 60. For the second set, our script finds the mean squared velocity at each energy in bins of 0.005 meV, on up to eight randomly shifted k-meshes.", "BoltzTraP2 interpolated the bands from 458 k-points that symmetry leaves distinct, and misses further points near the edges by about 1 meV. The crystal's lattice planes lie up to 12.9 Å apart, so each k-point near a band edge was put on a line of 16 across the zone, at right angles to those planes. As a check, the sums were repeated with lines of half as many, and with a Fourier series that is smoother from one line to the next, each time with other random shifts. That changes the given tables of Seebeck coefficients and conductivities by 3% or less, with a coefficient's size taken as at least 86 μV/K and at most 500. Any that it changes by over 5%, or doesn't give, is null, as is an axis's coefficient wherever its conductivity is. So is any mass or power factor that rests on one, or itself changes by over 10%, or whose best doping isn't settled."]}, "run_times": {"this_property": ["r²SCAN+SOC single point with band energies, 5 runs (24 atoms, 18 k-points): from 9 s (bands at 5 k-points) to 54 s (bands at 63 k-points) on 16 vCPUs (AMD EPYC), summing to 2.5 min.", "Gaussian-process model of a hybrid's correction to the bands, 3 runs: 1 to 2 s each on 4 vCPUs (AMD EPYC), summing to 4 s.", "HSE06+SOC single point with band energies, 3 runs (24 atoms, 8 k-points, light settings): from 98 s (bands at 9 k-points) to 2.5 min (bands at 12 k-points) on 32 vCPUs (AMD EPYC), summing to 6.1 min.", "r²SCAN+SOC single point with band energies, 4 runs (24 atoms, 18 k-points): from 70 s (bands at 90 k-points) to 2.2 min (bands at 89 k-points) on 16 vCPUs (Intel Xeon), summing to 6.9 min.", "BoltzTraP2, band interpolation and Boltzmann transport, 3 runs (24 atoms, 29 bands): from 25 s (234 irreducible k-points) to 42 s (458 irreducible k-points) on 4 vCPUs (AMD EPYC), summing to 1.7 min.", "Together these used 5.9 vCPU-hours."]}}